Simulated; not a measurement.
{"formula": "Cu3PS4", "space_group": "Pmn2_1", "property": "relaxed structure and formation energy", "method": {"name": "r²SCAN", "program": "dft", "known_error": "On compounds other than oxides and halides in our tests, it missed measured formation enthalpies by 0.06 eV per atom and volumes by 1.6% on average. Its competing phases and elements may have used one too. Put on one zero, their energies agreed within 0.13 meV per atom in nine of ten, but about one magnetic run in fifty ended in another state."}, "notes": ["A learned potential took the relaxation's first steps, and DFT finished it. No distortion of lower symmetry was looked for, except any that an order of spins or orbitals brings, so the crystal may be unstable against one.", "The hull is built from a list of measured and predicted phases of these elements, in the same method. Most of those were relaxed by a learned potential and then loosely by DFT, which in a few left the potential's cell as it was.", "In our tests the cohesive energies of 22 transition metals missed by 0.4 eV per atom on average, and a compound carries its elements' errors in proportion.", "A label such as Cu1 counts that element's sites, in the structure's order.", "The formation energy is relative to fcc Cu, black P (measured enthalpies usually start from red P or else from white P, which lies higher) and orthorhombic S₈.", "r²SCAN puts Cu's and Ag's filled d levels too high, so such a compound's gap is typically 0.6 to 1.1 eV too narrow, and can close."], "values": {"formation_energy_eV_per_atom": -0.372, "energy_above_hull_meV_per_atom": 0, "cohesive_energy_eV_per_atom": 3.73, "band_gap_eV": 1.39, "gap_is_direct": false, "least_direct_gap_eV": 1.45, "density_g_per_cm3": 4.24, "volume_Å3_per_atom": 17.14, "magnetic_order": "none", "dimensions_of_bonding": 3, "is_polar": true, "nearest_neighbours_Å": {"P–S": 2.08, "Cu–S": 2.26}, "neighbours": {"Cu1": "4 S (1 at 2.28, 1 at 2.29 and 2 at 2.32 Å) [CuS₄ tetrahedron]", "Cu2": "4 S (1 at 2.26, 1 at 2.28 and 2 at 2.29 Å) [CuS₄ tetrahedron, angles 105 to 114°]", "P": "4 S (2 at 2.08 and 2 at 2.10 Å)", "S1": "1 P at 2.08 Å and 3 Cu (1 at 2.28 and 2 at 2.29 Å)", "S2": "1 P at 2.08 Å and 3 Cu (2 at 2.28 and 1 at 2.29 Å)", "S3": "1 P at 2.10 Å and 3 Cu (1 at 2.26, 1 at 2.29 and 1 at 2.32 Å)"}, "shortest_distances_of_other_pairs_Å": {"Cu–Cu": 3.51}, "lowest_mixture_of_other_formulas": [{"formula": "Cu2PS4", "space_group": "I-42m", "share_of_atoms": 0.438, "formation_energy_eV_per_atom": -0.325, "structure_is_from": "Alexandria"}, {"formula": "CuS", "space_group": "R-3m", "share_of_atoms": 0.375, "formation_energy_eV_per_atom": -0.293, "structure_is_from": "our own calculations"}, {"formula": "CuPS", "space_group": "Pnma", "share_of_atoms": 0.188, "formation_energy_eV_per_atom": -0.297, "structure_is_by_analogy": true}], "energy_above_that_mixture_meV_per_atom": -64}, "measured": ["Measured at an unlisted temperature: a = 7.282 Å, b = 6.339 Å and c = 6.075 Å (Zeitschrift für Kristallographie 217, 51, 2002; COD 8104123). The relaxed volume is 2.2% smaller. In the measured cell, the relaxed fractional coordinates put every atom within 0.05 Å of its measured place.", "Measured: volume 17.52 Å³/atom (diffraction)."], "structure": {"cell": {"a": 7.22, "b": 6.291, "c": 6.038}, "sites": [["Cu", "2a", 0, 0.1514, 0], ["Cu", "4b", 0.2471, 0.3248, 0.4924], ["P", "2a", 0, 0.8256, 0.5027], ["S", "2a", 0, 0.1355, 0.6231], ["S", "2a", 0, 0.8213, 0.158], ["S", "4b", 0.2372, 0.668, 0.6183]], "relaxed_in": "r²SCAN", "before_relaxation": {"source": "a measured one from the Crystallography Open Database", "space_group": "Pmn2_1", "cell": {"a": 7.282, "b": 6.339, "c": 6.075}, "sites": [["Cu", "2a", 0, 0.1475, 0], ["Cu", "4b", 0.2456, 0.3216, 0.489], ["P", "2a", 0, 0.8234, 0.5016], ["S", "2a", 0, 0.1281, 0.6193], ["S", "2a", 0, 0.8175, 0.1601], ["S", "4b", 0.233, 0.668, 0.6119]]}}, "notes_on_the_results": {"notes": ["Through its 4 S, each Cu shares corners with 8 Cu (Cu–S–Cu 101 to 110°) and 4 P. Through its 4 S, P shares corners with 12 Cu.", "The CuS in the mixture lies 8 meV per atom below a measured form, which is in space group P6_3/mmc (COD 9009723).", "Another structure of this formula, one built by analogy with a form of Cu₃SbS₄, in space group I-42m, lies 7 meV per atom above the crystal.", "The relaxed crystal is itself among the listed phases, one from the Materials Project, and the Materials Project or the COD lists a sample in its space group.", "No moments survive from a start with parallel spins.", "The band gap is indirect, from the zone-boundary point k = (0, 0.5, 0) to a point near k = (0, 0, 0.4). The least direct gap lies at Γ. Here k is in the reciprocal axes of the conventional cell."]}, "run_times": {"relaxation_and_ground_state": ["r²SCAN single point, 2 runs (16 atoms): 15 s (36 k-points, spin-polarised) and 17 s (150 k-points) on 4 vCPUs (AMD EPYC).", "r²SCAN relaxation (16 atoms, 36 k-points, 5 steps): 13 s on 4 vCPUs (AMD EPYC).", "r²SCAN single point with band energies (16 atoms, 36 k-points, bands at 73 k-points): 7 s on 16 vCPUs (AMD EPYC).", "r²SCAN single point with band energies (16 atoms, 36 k-points, bands at 27 k-points): 14 s on 4 vCPUs (AMD EPYC).", "Together these used 5.8 vCPU-minutes."]}}